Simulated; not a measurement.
{"formula": "LaTiF7", "space_group": "P2_1/c", "property": "electronic permittivity and Born charges", "method": {"name": "HSE06 perturbation theory, with the ions held, on the structure from r²SCAN", "program": "dft", "known_error": "In our tests of HSE06 on 19 crystals without moments, the electronic permittivity was typically 2% from the measured one, and at worst 35% too low."}, "notes": ["The indices and the reflectance, at normal incidence, hold well below the gap and above the vibrations, and the polarisability is by Clausius and Mossotti's relation. A single permittivity is a mean over directions, and the single index and the reflectance follow from the mean electronic permittivity. The principal indices are listed lowest first, and the birefringence is their spread.", "Tensors have x along a and y in the plane of a and b, and a Born tensor is that of the atom at its site's listed position, with a row for each direction of the field. An element's sites are numbered in the structure's order.", "The structure's stability wasn't tested in HSE06.", "The remaining notes are on the crystal's structure and ground state.", "The gap of a halide in r²SCAN is typically 25 to 35% too narrow, by our tests."], "structure": {"cell": {"a": 9.221, "b": 5.577, "c": 12.375, "beta": 118.7}, "sites": [["La", "4e", 0.1891, 0.2399, 0.2631], ["Ti", "4e", 0.2763, 0.7445, 0.0426], ["F", "4e", 0.039, 0.6167, 0.7259], ["F", "4e", 0.046, 0.7352, 0.9504], ["F", "4e", 0.2632, 0.5534, 0.163], ["F", "4e", 0.2692, 0.0152, 0.1287], ["F", "4e", 0.2875, 0.5616, 0.4241], ["F", "4e", 0.2851, 0.0332, 0.4598], ["F", "4e", 0.4932, 0.2359, 0.3655]], "relaxed_in": "r²SCAN", "starting_structure": "a guess, made by putting other elements into another crystal's structure, and relaxing or resizing it with learned potentials"}, "values": {"electronic_permittivity": 2.32, "refractive_index": 1.52, "principal_refractive_indices": [1.517, 1.523, 1.529], "birefringence": 0.012, "reflectance_below_the_gap": 0.043, "electronic_polarisability_Å3_per_formula_unit": 10.2, "electronic_permittivity_tensor": [[2.33, 0, 0.01], [0, 2.3, 0], [0.01, 0, 2.33]], "born_charges_e": [{"site": "La", "mean": 4.31, "tensor": [[4.42, 0.2, 0.07], [-0.06, 4.21, 0.08], [-0.01, 0.04, 4.3]]}, {"site": "Ti", "mean": 4.8, "tensor": [[4.75, -0.09, -0.02], [0.06, 4.73, -0.16], [0.08, 0.18, 4.92]]}, {"site": "F1", "mean": -1.28, "tensor": [[-1.6, 0.66, -0.06], [0.74, -1.47, 0.07], [-0.02, 0.03, -0.75]]}, {"site": "F2", "mean": -1.23, "tensor": [[-1.55, -0.03, -0.82], [0.03, -0.6, 0.03], [-0.85, -0.01, -1.53]]}, {"site": "F3", "mean": -1.35, "tensor": [[-1.12, -0.66, 0.63], [-0.67, -1.49, 0.83], [0.65, 0.83, -1.45]]}, {"site": "F4", "mean": -1.31, "tensor": [[-1.02, 0.62, 0.5], [0.62, -1.68, -0.81], [0.5, -0.82, -1.24]]}, {"site": "F5", "mean": -1.28, "tensor": [[-0.82, 0.37, 0.41], [0.39, -1.44, -0.91], [0.4, -0.87, -1.58]]}, {"site": "F6", "mean": -1.29, "tensor": [[-0.73, -0.38, 0.28], [-0.37, -1.67, 0.89], [0.27, 0.88, -1.46]]}, {"site": "F7", "mean": -1.38, "tensor": [[-2.33, -0.04, -1.0], [-0.02, -0.6, -0.02], [-1.02, -0.01, -1.21]]}]}, "ground_state": {"method": "r²SCAN", "program": "dft", "energy_above_hull_meV_per_atom": 0, "magnetic_order": "none"}, "run_times": {"this_property": ["HSE06 single point (36 atoms, 9 k-points): 34 s on 16 vCPUs (Intel Xeon).", "HSE06 DFPT permittivity and Born charges with their ground state (36 atoms, 9 k-points, further k-points of its own for the field's response): 98 s on 32 vCPUs (Intel Xeon).", "Together these used 61 vCPU-minutes."]}}